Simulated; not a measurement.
{"formula": "Cu3Au2Ga2", "space_group": "C2/m", "property": "electric field gradients and quadrupole couplings", "method": {"name": "r²SCAN", "program": "dft", "known_error": "These runs use's own PAW data, which differ from the ground state's."}, "notes": ["The gradients are for atoms at rest. Vzz is the tensor's principal value of largest size. A coupling is the size of eQVzz/h, for the isotope's tabulated quadrupole moment Q (Stone, IAEA, INDC(NDS)-0833, 2021). A site's number counts its element's sites in the structure's order.", "Spin–orbit coupling is left out, which can move the gradients at and beside Au. In our tests it moved some heavy elements' by next to nothing, and Bi's in Bi₂Se₃ by over half."], "caution": "Some of these results are doubtful; see the notes after them.", "values": {"sites": {"Cu1": {"Vzz_1e21_V_per_m2": -3.24, "asymmetry": 0.2, "isotope": "63Cu", "quadrupole_coupling_size_MHz": 17.2, "highest_NQR_line_MHz": 8.66}, "Cu2": {"Vzz_1e21_V_per_m2": 1.78, "asymmetry": 0.46, "isotope": "63Cu", "quadrupole_coupling_size_MHz": 9.48, "highest_NQR_line_MHz": 4.91}, "Au": {"Vzz_1e21_V_per_m2": 10.0, "asymmetry": 0.69, "Vzz_axis": "along b", "isotope": "197Au", "quadrupole_coupling_size_MHz": 133, "highest_NQR_line_MHz": 71.4}, "Ga": {"Vzz_1e21_V_per_m2": -1.96, "asymmetry": 0.8, "isotope": "69Ga", "quadrupole_coupling_size_MHz": 8.1, "highest_NQR_line_MHz": 4.46}}}, "structure": {"cell": {"a": 8.821, "b": 3.528, "c": 6.459, "beta": 95.79}, "sites": [["Cu", "2a", 0, 0, 0], ["Cu", "4i", 0.2907, 0, 0.8854], ["Au", "4i", 0.1359, 0, 0.3976], ["Ga", "4i", 0.4152, 0, 0.2618]], "relaxed_in": "r²SCAN", "starting_structure": "a calculated one from the Alexandria database"}, "ground_state": {"method": "r²SCAN", "program": "dft", "energy_above_hull_meV_per_atom": 49, "magnetic_order": "none"}, "notes_on_the_results": {"notes": ["By Löwdin's projections in the DFT code, Au's d orbitals hold 9.64 electrons, and dxy + dx²−y² − (dxz + dyz)/2 − dz² is −0.01, with z along the axis of Vzz. These counts move charge from anions to cations, so they compare only between sites with like neighbours, and to about 0.03 electron. A positive imbalance makes Vzz more positive, but uneven p orbitals, which aren't counted, often outweigh it.", "The gradient at Au is less sure than the known error says. Those of linear gold(I) were 11 to 38% too small, and those of square-planar gold(III) up to 1.9 mm/s off, most of all where the measured one is near zero.", "At Cu1, Cu2 and Ga, a coarser mesh of k-points may change the gradient by up to a quarter, or by 0.04 × 10²¹ V/m² where it is small.", "Where the asymmetry is near 1, Vzz's sign and axis say little.", "The remaining notes are on the crystal's structure and ground state.", "The crystal's relaxation moved far from the starting structure."]}, "run_times": {"this_property": ["r²SCAN single point with electric field gradients (7 atoms, 4,032 k-points): 38 s on 16 vCPUs (Intel Xeon).", "r²SCAN single point with electric field gradients on a coarser k-mesh as a check (7 atoms, 1,920 k-points): 85 s on 4 vCPUs (Intel Xeon).", "r²SCAN single point (7 atoms, 960 k-points): 17 s on 16 vCPUs (AMD EPYC).", "Together these used 20 vCPU-minutes."]}}